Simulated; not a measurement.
{"film": "amorphous In–Ga–Zn oxide (In:Ga:Zn = 3:2:1)", "defect": "one added H", "method": "Plane-wave PAW DFT in VASP 6.6.1, with the potentials In_d, Ga_d_GW, Zn, O and H, at 450 eV, in a periodic amorphous cell of about 72 metal atoms, made self-consistent at the one k-point (¼, ¼, ¼). Each run begins with a rough one in PBEsol, which in a charged cell gives a BRMIX warning, as it starts from neutral atoms. Every run is a single point at a structure that r²SCAN relaxed in our DFT code, in a cell that a learned potential had quenched. A defect's structure is a minimum from a search about one site. It needn't be the lowest there, nor its charge the stable one. The cell has one defect for about 100 O, and a uniform background cancels any charge. Its O are matched to the perfect film's by the least movement, which also names any vacant site, and a distance from the defect is from the nearest of that site and its H. r²SCAN and LAK are meta-GGAs, and HSE06 is a screened hybrid. A shift is a core electron's binding energy, as XPS sees it, less its element's mean in the perfect cell. An initial-state shift has no hole, and is that of the depth of r²SCAN's 1s level, for the metals too. A shift with the hole comes from the cost in total energy of taking an electron from one atom's O 1s, In 3d, Ga 2p or Zn 2p shell and out of the cell, while the valence electrons relax, without spin, and the atoms and the other core electrons are held. That cost less the 1s level's depth is set against its mean over eight O, or two atoms of that metal, drawn at random from the perfect cell, and the difference is added to the initial-state shift. A defect's cell is aligned with the perfect one on the levels of the half of the atoms that lie furthest from the defect. The atoms described are any hydroxyl's O, the nearest metal to any H on metal and, where electrons are trapped, the nearby metal or pair of metals whose spheres gain most s electrons in r²SCAN. Beside an H, those must also match the metals that hold the electrons in our DFT code. If that leaves no O or no metal, the most changed one is added, which is that within 4 Å whose 1s level the defect moves most, up or down. In, Ga and Zn count as bonded to O within 2.65, 2.35 and 2.5 Å, and to H within 2.45, 2.2 and 2.25, and H to O within 1.3.", "film's_making": "The film is modelled by 8 cubic, periodic and stoichiometric cells of 174 atoms, with no surface and no hydrogen of their own. A learned potential cooled each from a melt, at 10 K/ps from 1,900 to 700 K, at no pressure. r²SCAN relaxed the cells to zero pressure, though a cube keeps a shear stress of about 1 GPa, and aged them: it put a vacancy (neutral, and +2) or a proton at each O, or a hydride beside each metal atom, relaxed, undid that and relaxed again, and kept any form that was over 0.04 eV lower with no O–O or metal–metal bond. A wider search can still find lower ones. A sputtered or ALD film isn't made so, and its structure may differ.", "known_errors": "An initial-state shift can have the wrong sign beside a defect: in our first 450 or so defects, r²SCAN's hole added 0.4 to 1.0 eV at a hydroxyl, and took 0.3 to 1.0 eV from a metal with trapped electrons, 0.2 ± 0.1 from a hydride's metal and 0.1 ± 0.2 from an O beside a vacancy. Beside a charged defect that was alone, with no free carriers, the shifts would be roughly 0.2 eV higher for each positive charge and lower for each negative one, which can be 100% of them, and that isn't added. The few drawn atoms leave the zero of the shifts with a hole unsure by about 0.04 eV, or 8% of a shift of 0.5 eV. In five defects' cells, a cutoff of 600 eV or four k-points moved r²SCAN's shifts by at most 0.01 eV, or 2% of their mean size. Between gases, such shifts were within about 5% of those of PySCF with all electrons, though each metal had only two or three gases. No larger cell was tried, and no second code has repeated a film.", "lab_check": "Against hydroxyls' measured O 1s shifts in eight crystalline hydroxides and oxyhydroxides, r²SCAN's were 14% (0.16 eV) off on average, mostly too small, which passes our bar of 25%. LAK's and HSE06's were 12% off. In amorphous InGaZnO₄, ZnGa₂O₄ and ZnAl₂O₄, seven separations of O 1s from a metal's line, less the same in that metal's own oxide, were 92% (0.23 eV) off in r²SCAN, which misses that bar, though the sources themselves scatter by 0.1 to 0.3 eV. The shifts of metal–metal bonds in GaSe and InSe had the right sign and were 33% too small, but are too few for a test. No shift at a vacancy or a hydride was checked.", "series": "XPS shifts: added H atoms in amorphous In–Ga–Zn oxide (In:Ga:Zn = 3:2:1)", "cell": {"name": "cell 8, site 107", "atoms_with_no_defect": "In36 Ga24 Zn12 O102", "side_Å": 13.08, "film's_density_g/cm³": 6.15}, "charge": "+1", "hydrogen_is": "a hydroxyl", "atoms_within_4_Å_of_the_defect_or_described_below,_by_their_numbers_in_this_cell,_xyz_in_Å": "H 174: 0.00 0.00 0.00; O 154: 0.36 0.88 0.17; O 76: 1.10 -1.63 -1.12; Ga 38: 1.71 0.79 1.48; Zn 65: -1.23 2.15 0.58; O 91: -1.73 -1.36 -1.53; Ga 57: 1.46 -0.26 -2.36; O 83: -0.27 -1.98 1.98; O 107: -2.40 1.23 -0.86; Zn 61: -0.81 -0.33 2.77; O 141: -2.12 0.95 1.86; O 87: -0.06 0.59 -2.99; Ga 54: -1.87 0.35 -2.42; Ga 51: -0.48 -2.70 -1.42; O 110: 2.51 -0.88 1.71; O 146: 0.74 0.98 3.09; Zn 62: -3.44 0.22 0.58; O 137: 2.94 0.70 -1.81; In 32: 1.54 -2.79 1.73; O 94: 3.05 1.83 0.89; O 105: -0.22 3.39 1.78", "atoms": [{"line": "O 1s of atom 154", "is": "a hydroxyl's O", "neighbours_(and_how_many_O_each_metal_has)": "Ga at 1.88 Å (4 O), Zn at 2.07 Å (5 O); H at 0.969 Å", "from_the_defect_Å": 0.97, "in_the_perfect_film": "Ga at 1.84 Å (4 O), Ga at 1.88 Å (4 O), Zn at 2.00 Å (5 O)", "moved_from_there_Å": 0.29, "initial-state_shift_in_r²SCAN_eV": 0.76, "of_which_the_change_from_the_perfect_film_eV": 0.67, "shift_with_the_hole_eV": {"r²SCAN": 1.62, "LAK": 1.74, "HSE06": 1.62}}, {"line": "In 3d of atom 32", "is": "the most changed metal within 4 Å", "neighbours": "O at 2.00, 2.03, 2.11 and 2.14 Å; nearest metal In at 3.24 Å", "from_the_defect_Å": 3.63, "in_the_perfect_film": "O at 2.00, 2.03, 2.15 and 2.17 Å; nearest metal In at 3.33 Å", "moved_from_there_Å": 0.21, "initial-state_shift_in_r²SCAN_eV": 0.15, "of_which_the_change_from_the_perfect_film_eV": 0.23, "shift_with_the_hole_eV": {"r²SCAN": 0.17, "LAK": 0.14, "HSE06": 0.23}}], "other_atoms_within_4_Å": {"columns": "the atom (and its neighbours), its distance from the defect in Å, its initial-state shift in r²SCAN, and the change in that from the perfect film, in eV", "rows": ["O 76 (InGa2) 2.27 0.70 0.20", "Ga 38 (4 O) 2.39 -0.02 0.22", "Zn 65 (5 O) 2.54 -0.01 0.07", "O 91 (InGa2) 2.68 0.07 0.01", "Ga 57 (4 O) 2.79 0.35 -0.10", "O 83 (InZn2) 2.82 -0.33 0.29", "O 107 (InGaZn2) 2.83 0.20 -0.03", "Zn 61 (4 O) 2.91 -0.08 0.15", "O 141 (GaZn3) 2.98 -0.01 0.00", "O 87 (InGa2, was In2Ga2) 3.05 0.86 -0.49", "Ga 54 (5 O) 3.08 0.31 -0.16", "Ga 51 (4 O) 3.08 0.22 0.07", "O 110 (InGa2) 3.16 0.15 0.26", "O 146 (InGa2Zn) 3.33 0.26 0.18", "Zn 62 (4 O) 3.49 0.12 -0.01", "O 137 (Ga2Zn) 3.52 0.28 -0.04", "O 94 (Ga2Zn) 3.67 -0.40 0.14", "O 105 (Ga2Zn) 3.84 0.39 0.10"]}, "initial-state_shifts_in_r²SCAN_of_the_cell's_101_O_other_than_a_hydroxyl's": {"mean_change_from_the_perfect_film_of_the_11_within_4_Å_eV": 0.06, "greatest_eV": {"here": 0.94, "at_the_same_sites_in_the_perfect_film": 1.36}, "number_over_+0.8_eV": {"here": 2, "at_the_same_sites_in_the_perfect_film": 2}}, "rough_addition_to_the_shifts_beside_the_defect_if_it_were_alone,_with_no_background_or_free_carriers,_as_a_point_charge_in_the_film's_calculated_static_permittivity_eV": 0.18, "mean_seconds_for_one_hole_on_16_vCPUs,_with_the_last_two_starting_from_r²SCAN's_orbitals": {"the start in PBEsol": 423, "r²SCAN": 495, "LAK": 555, "HSE06": 3170}, "run_times": ["r²SCAN ground state, with core levels and field gradients, in VASP, 2 runs (174 to 175 atoms): 523 to 703 s each on 16 vCPUs (Intel Xeon).", "single points with a core hole in r²SCAN, then LAK, then HSE06, in VASP, 2 runs (175 atoms): 3,814 to 5,476 s each on 16 vCPUs (AMD EPYC, Intel Xeon).", "LAK ground state, with core levels and field gradients, in VASP (175 atoms): 918 s on 16 vCPUs (AMD EPYC).", "HSE06 ground state, with core levels and field gradients, in VASP (175 atoms): 3,358 s on 16 vCPUs (AMD EPYC)."]}